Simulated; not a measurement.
{"formula": "IrCu2Zn5", "space_group": "I4/mmm", "property": "Mössbauer parameters", "of": {"nucleus": "193Ir"}, "method": {"name": "r²SCAN", "program": "dft", "known_error": "These runs use's own PAW data, which differ from the ground state's."}, "notes": ["Spin–orbit coupling is left out, which can move the gradients at and beside Ir. In our tests it moved some heavy elements' by next to nothing, and Bi's in Bi₂Se₃ by over half."], "structure": {"cell": {"a": 3.85, "c": 14.044}, "sites": [["Ir", "2a", 0, 0, 0], ["Cu", "4e", 0, 0, 0.2466], ["Zn", "2b", 0, 0, 0.5], ["Zn", "8g", 0, 0.5, 0.1306]], "relaxed_in": "r²SCAN", "starting_structure": "a calculated one from the Alexandria database"}, "values": {"sites": {"Ir": {"isomer_shift_mm_per_s": -0.77, "quadrupole_splitting_mm_per_s": -0.27, "Vzz_1e21_V_per_m2": -1.77, "asymmetry": 0, "Vzz_axis": "along c"}}}, "ground_state": {"method": "r²SCAN", "program": "dft", "energy_above_hull_meV_per_atom": 20, "magnetic_order": "none"}, "notes_on_the_results": {"notes": ["The parameters are for atoms at rest. Velocities are for the γ ray of 73 keV. The splitting has the sign of eQVzz, for the ground level's tabulated quadrupole moment Q of +751 mb (Stone, IAEA, INDC(NDS)-0833, 2021).", "At Ir, a coarser mesh of k-points changes the quadrupole splitting by 0.02 mm/s.", "By Löwdin's projections in the DFT code, Ir's d orbitals hold 8.65 electrons, and dxy + dx²−y² − (dxz + dyz)/2 − dz² is +0.06, with z along the axis of Vzz. These counts move charge from anions to cations, so they compare only between sites with like neighbours, and to about 0.03 electron. A positive imbalance makes Vzz more positive, but uneven p orbitals, which aren't counted, often outweigh it.", "The isomer shift is against Ir metal, from the density at the nucleus by a straight line that is fitted to the measured shifts of 7 sites. So few sites make the known error itself unsure, and five of them are complex ions, which we calculated in salts of our own choice."]}, "run_times": {"this_property": ["r²SCAN single point with electric field gradients (8 atoms, 3,888 k-points): 44 s on 4 vCPUs (Intel Xeon).", "r²SCAN single point with electric field gradients on a coarser k-mesh as a check (8 atoms, 1,728 k-points): 30 s on 4 vCPUs (Intel Xeon).", "r²SCAN single point (8 atoms, 972 k-points): 27 s on 4 vCPUs (AMD EPYC).", "Together these used 6.7 vCPU-minutes."]}}